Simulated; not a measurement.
{"formula": "Mg2V2O7", "space_group": "P-1", "property": "point defect", "of": {"defect": "Si on V's site", "site": ["V", "2i", 0.3575, 0.2905, 0.8634]}, "method": {"name": "HSE06 supercell at one k-point, with the atoms relaxed from where r²SCAN left them after a search in PBEsol, and corrected for its size, with r²SCAN's changes of energy in a larger supercell of 176 atoms", "program": "VASP 6.6.1, with our DFT code for the band gap and the permittivities, and pydefect 0.10.1 for the correction", "known_error": "Only two deep acceptors' levels were checked, which were 0.06 and 0.13 eV deeper than measured; it binds localised holes less deeply than our study in r²SCAN, by up to 2 eV in the widest gaps; those tests had no larger supercell and no relaxation in the hybrid."}, "notes": ["This Si has no valence electron left to give once the defect's charge is −1, so at +1 the further holes are on the host's atoms. Only the nearest neighbours are listed, so longer bonds may be left out. An element's sites are numbered in the order in which the structure lists them.", "In such a compound of V, HSE06's gap may be too wide as well as too narrow, and the levels' depths err with it.", "The remaining notes are on the crystal's structure and ground state.", "A real form can lie above another if it is made at high pressure or temperature. DFT can also misrank two forms, as r²SCAN puts rutile above anatase, and hcp Co above bcc.", "In our tests on thirteen oxides of pentavalent V, the gap in r²SCAN was from 13% narrower than the measured one to 30% wider, and more often wider."], "caution": "Some of these results are doubtful; see the notes after them.", "structure": {"cell": {"a": 4.93, "b": 5.407, "c": 10.593, "alpha": 101.01, "beta": 102.38, "gamma": 98.56}, "sites": [["Mg", "2i", 0.012, 0.2896, 0.084], ["Mg", "2i", 0.0738, 0.2869, 0.5832], ["V", "2i", 0.3575, 0.2905, 0.8634], ["V", "2i", 0.4621, 0.1524, 0.3598], ["O", "2i", 0.1325, 0.4599, 0.7863], ["O", "2i", 0.1925, 0.0784, 0.933], ["O", "2i", 0.2095, 0.0543, 0.4379], ["O", "2i", 0.2642, 0.6147, 0.5402], ["O", "2i", 0.2929, 0.5813, 0.0449], ["O", "2i", 0.317, 0.2636, 0.2345], ["O", "2i", 0.3981, 0.1193, 0.7096]], "relaxed_in": "r²SCAN", "starting_structure": "a measured one from the Crystallography Open Database"}, "values": {"host_band_gap_eV": 4.47, "stable_charges": null, "transition_levels": [{"charges": "+2/+1", "above_valence_band_eV": null, "below_conduction_band_eV": null}, {"charges": "+1/0", "above_valence_band_eV": null, "below_conduction_band_eV": null}, {"charges": "0/-1", "above_valence_band_eV": 1.11, "below_conduction_band_eV": 3.35}], "capture_of_a_carrier": {"charge_before": 0, "captures": "electron", "zero_phonon_line_eV": 3.35, "relaxation_energy_eV": 1.32, "mean_phonon_energy_meV": 70, "huang_rhys_factor": 19.0, "classical_barrier_to_nonradiative_capture_eV": 0.78, "emission_peak_if_radiative_eV": 2.03, "emission_width_at_300_K_eV": 0.76}}, "ground_state": {"method": "r²SCAN", "program": "our DFT code", "energy_above_hull_meV_per_atom": 9, "magnetic_order": "none"}, "notes_on_the_results": {"notes": ["Charges from +3 to −1 were calculated, in a supercell of 88 atoms whose images lie 10.5 Å apart. There, at one mean-value k-point, away from Γ, VASP relaxed 72 defect structures with PBEsol, and then, with r²SCAN, the best at each charge that the defect held. A relaxation stops, often at its first step in the second functional, once it is predicted to gain under 4 meV more in the first or 8 meV in the second, and that gain is counted. One that runs out of steps may have up to 50 meV left. The size correction (after Kumagai and Oba) uses a static permittivity of 7.6 to 18.7 by axis. Each of two sites of V had its own search through the charges. The numbers here are for the site V1, on which the defect costs least in r²SCAN, to within 0.05 eV, at a charge of 0.", "VASP then relaxed the perfect cell and five of the defect's structures in HSE06, on the same lattice. The perfect cell's atoms moved by up to 0.02 Å, which gained 0.27 eV, and the defect's structures were given the same moves beforehand. The valence-band top is the perfect cell's highest level, moved by r²SCAN's step from its k-point to the true top. The gap of 4.47 eV is HSE06's by our DFT code on r²SCAN's structure, plus the 0.15 eV by which relaxing widened it at the cell's k-point.", "The study in r²SCAN has these doubts. The closed shell at a charge of +1 came out unstable beside a stable open one, from whose structure it wasn't started. So a lower form or spin of it may have been missed, and its energy and levels aren't settled. By this method a hole also traps itself in the perfect crystal, by 0.74 eV, so no more than the rest of its depth binds it to the defect. The hybrid started only from its structures, so a level beside a charge of +1 isn't settled here either.", "With r²SCAN, VASP also relaxed the states that are stable or nearly so in a larger supercell, of 176 atoms whose images lie 13.2 Å apart, and corrected them likewise. That changed their energies by +0.02 eV at +2, −0.08 eV at +1, −0.02 eV at 0 and 0.00 eV at −1. HSE06 wasn't run in that cell, and its energies at those charges are given the same changes.", "As the Fermi level rises through the gap, the defect's charge seems to go from +2 to +1, then 0, then −1. (+2/+1) isn't settled, and came out 0.47 eV above the valence-band top and 3.99 eV below the conduction-band bottom. (+1/0) isn't settled, and came out 1.07 eV above the valence-band top and 3.40 eV below the conduction-band bottom. (0/−1) lies 1.11 eV above the valence-band top and 3.35 eV below the conduction-band bottom.", "Counting from the valence-band top, the study from r²SCAN's energies, in HSE06's gap of 4.32 eV on r²SCAN's structure, has (+2/0) unsettled at 0.29 eV; (0/−1) at 1.76 eV. That study's energy at a charge of 0 isn't plain r²SCAN's, whose self-interaction tends to spread a carrier. The trapped hole's energy is taken from its orbital, as calculated in the same structure without that carrier. Not all of that study's levels are settled.", "At a charge of −1, it has 4 O at 1.61 to 1.68 Å, where V had 4 O at 1.66 to 1.77 Å. At a charge of 0, with one unpaired electron and 89% of the atoms' spin on two O, it has 4 O at 1.61 to 1.67 Å, where V had 4 O at 1.66 to 1.77 Å. At a charge of +1, it has 5 O at 1.59 to 1.82 Å, where V had 4 O at 1.66 to 1.77 Å, and lies 0.5 Å off the site, and one O atom has moved 1.0 Å off its site, and two O have formed a bond of 1.49 Å. At a charge of +2, with one unpaired electron and 84% of the atoms' spin on two O, it has 5 O at 1.60 to 1.87 Å, where V had 4 O at 1.66 to 1.77 Å, and lies 1.1 Å off the site, and one O atom has moved 1.3 Å off its site, and two O have formed a bond of 1.44 Å.", "The defect's own relaxation in HSE06 gained 0.07 eV at +2, 0.08 eV at +1, 0.10 eV at 0 and 0.01 eV at −1. With self-interaction taken out, the study in r²SCAN traps a hole 1.76 eV from the valence-band top, at a charge of 0. Methods can differ by half an eV or more on such a carrier, even on one structure.", "At a charge of 0 the defect can capture an electron from the conduction-band bottom, which frees 3.35 eV. The atoms then move, by 2.2 amu^½ Å in mass-weighted distance, and give 1.32 eV to phonons, so the emission peaks at 2.03 eV. Of that relaxation, 0.35 eV is the correction for the cell's size, mostly for the ions' polarisation beyond it. The motion and its forces are only those within the cell. By the forces that set off that motion, the phonons' mean energy is 70 meV, and so the Huang–Rhys factor is 19. That makes the band 0.71 eV wide at half its height in the cold, and 0.76 eV at 300 K. The two states' parabolas cross 0.78 eV up, which is the classical barrier to capture without light. Any error in HSE06's gap passes into these energies. Stiff modes rule the phonons' mean energy, so the Huang–Rhys factor is a lower bound. In our one test, HSE06 put the emission of C in GaN 0.6 eV too low.", "The levels on the other site are only for information, and are from r²SCAN's energies in the first supercell, counted from HSE06's valence-band top. On V2 it costs 0.50 eV more in mid-gap, and has (+2/0) at 0.80 eV; (0/−1) at 1.70 eV.", "The remaining notes are on the crystal's structure and ground state.", "The crystal lies 9 meV per atom above another structure of this formula, a measured one (COD 9009746) in space group P2_1/c."]}, "run_times": {"this_property": ["Our DFT code, r²SCAN single point (22 atoms, 40 k-points): 23 s on 4 vCPUs (Intel Xeon).", "Our DFT code, HSE06 single point with band energies (22 atoms, 24 k-points, bands at 5 k-points): 97 s on 16 vCPUs (AMD EPYC).", "Our DFT code, r²SCAN single point with band energies (22 atoms, 84 k-points, bands at 4 k-points): 7 s on 16 vCPUs (AMD EPYC).", "Our DFT code, r²SCAN DFPT Γ-point phonons, permittivity and Born charges with their ground state (22 atoms, 40 k-points, further k-points of its own for the field's response): 5 s on one H100 GPU.", "pydefect, finite-size charge corrections, 92 runs: 2 to 5 s each on 4 vCPUs (AMD EPYC), summing to 3.9 min.", "Its runs, timed or not, include those on the perfect crystal, and the semilocal search for the defect's structures."]}}